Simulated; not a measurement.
{"formula": "Tl2CeBr2Cl4", "space_group": "C2/m", "property": "band gap", "method": {"name": "HSE06, without phonons or spin–orbit coupling, but for the values that name the coupling", "program": "dft", "known_error": "In our three tests on gaps that end in an empty f level, HSE06 without spin–orbit coupling lay 0 to 1.1 eV above the measured optical gap."}, "notes": ["The change that spin–orbit coupling makes to the gap is from HSE06 made self-consistent with it.", "In our tests on five halides of Tl or Pb, HSE06's gap with the coupling was 0.4 to 1.0 eV narrower than the measured one.", "Coordinates of k are in the reciprocal axes of the conventional cell."], "caution": "The crystal's structure or ground state is in some doubt; see the notes after the results.", "structure": {"cell": {"a": 13.05, "b": 7.14, "c": 7.408, "beta": 126.08}, "sites": [["Tl", "4i", 0.2393, 0, 0.7687], ["Ce", "2a", 0, 0, 0], ["Br", "4i", 0.2582, 0, 0.3397], ["Cl", "8j", 0.0411, 0.2532, 0.7941]], "relaxed_in": "r²SCAN+rVV10", "starting_structure": "a calculated one from the Alexandria database"}, "values": {"band_gap_eV": 2.55, "gap_type": "indirect, but nearly direct", "valence_top_at": "zone-boundary point k = (0.5, 0.5, −0.5)", "conduction_bottom_at": "zone-boundary point k = (0, 0, 0.5)", "least_direct_gap_eV": 2.57, "least_direct_gap_at": "zone-boundary point k = (0.5, 0.5, −0.5)", "band_gap_with_spin_orbit_eV": 2.38, "gap_type_with_spin_orbit": "indirect", "least_direct_gap_with_spin_orbit_eV": 2.41}, "ground_state": {"method": "r²SCAN+rVV10", "program": "dft", "energy_above_hull_meV_per_atom": 44, "band_gap_eV": 1.43, "band_gap_with_spin_orbit_eV": 1.34, "magnetic_order": "none"}, "notes_on_the_results": {"notes": ["The remaining notes are on the crystal's structure and ground state.", "The crystal's relaxation moved far from the starting structure."]}, "run_times": {"this_property": ["HSE06 single point with band energies, 2 runs (9 atoms): 41 s (16 k-points, bands at 2 k-points) and 86 s (60 k-points, bands at 4 k-points) on 16 vCPUs.", "HSE06+SOC single point with band energies (9 atoms, 16 k-points, bands at 2 k-points): 2.8 min on 16 vCPUs (Intel Xeon).", "Together these used 78 vCPU-minutes."]}}